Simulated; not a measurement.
{"formula": "WC", "space_group": "P-6m2", "property": "relaxed structure and ground state", "method": {"name": "vdW-DF2", "program": "VASP 6.6.1", "in_general": "The crystal is relaxed with density functional theory in VASP, a plane-wave PAW code, using vdW-DF2, a nonlocal van der Waals functional, with spin. DFT starts from a learned potential's guess (PET-MAD or PET-OMat) where that lies near the starting structure, and from the starting structure too where the guess goes far. A few collinear magnetic orders are tried wherever a moment survives, and the relaxation keeps the starting symmetry unless such an order lowers it. All this is at 0 K, for perfectly ordered crystals, without zero-point energy, spin–orbit coupling or a Hubbard U. VASP gives the energies, forces and stresses, and our own optimiser moves the atoms and the cell, with the stress corrected for the finite cutoff."}, "values": {"volume_Å3_per_atom": 11.11, "density_g_per_cm3": 14.63, "formation_energy_eV_per_atom": 0.015, "band_gap_eV": 0.0, "magnetic_order": "none"}, "structure": {"cell": {"a": 2.978, "c": 2.894}, "sites": [["W", "1a", 0, 0, 0], ["C", "1d", "1/3", "2/3", 0.5]], "relaxed_in": "vdW-DF2", "starting_structure": "a measured one from the Crystallography Open Database", "before_relaxation": {"space_group": "P-6m2", "cell": {"a": 2.906, "c": 2.838}, "sites": [["W", "1a", 0, 0, 0], ["C", "1d", "1/3", "2/3", 0.5]]}}, "measured": ["Measured at 300 K: a = 2.906 Å and c = 2.838 Å (Litasov et al., Journal of Applied Physics, 2010; COD 1501516). The relaxed volume is 7.1% larger."], "notes_on_the_results": {"notes": ["Relaxed WC: space group P-6m2, 2 atoms in the primitive cell, 11.11 Å³ per atom, 14.63 g/cm³", "Neighbours: W has 6 C at 2.25 Å and 8 W (2 at 2.89 and 6 at 2.98 Å) [WC₆ trigonal prism]. C has 6 W at 2.25 Å.", "Formation energy: 0.015 eV per atom, from bcc W (space group Im-3m) and graphite (space group P6_3/mmc).", "Magnetism: no moments. No lower state came from starting with parallel spins.", "Band gap (vdW-DF2): none, so it is a metal. Its electrons could fill whole bands, but these overlap the next by at least 1.18 eV. The density of states at the Fermi level, averaged over about 0.1 eV, is 0.16 per eV per atom."]}, "run_times": {"this_calculation": ["VASP, vdW-DF2 single point, 3 runs (2 atoms, light settings): from 8 s (13×13×13 k-mesh) to 20 s (6×6×6 k-mesh, spin-polarised) on 16 vCPUs (AMD EPYC), summing to 42 s.", "The learned potential PET-OMat, finite-difference Hessian to precondition DFT's relaxation, 2 runs (2 atoms): 9 to 10 s each on 4 vCPUs (AMD EPYC).", "VASP, vdW-DF2 relaxation, 2 runs (2 atoms): 47 s (2,366 k-points, 4 steps) and 71 s (18×18×18 k-mesh, 3 steps) on 16 vCPUs (AMD EPYC).", "VASP, vdW-DF2 single point with band energies (2 atoms, 2,366 k-points, bands at 360 k-points): 32 s on 16 vCPUs (Intel Xeon).", "Together these used 52 vCPU-minutes."]}}